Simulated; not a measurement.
{"formula": "InCrSbF6", "space_group": "P1", "property": "magnetocrystalline anisotropy and orbital moments", "method": {"name": "r²SCAN with spin–orbit coupling, in the projected form, by second variation", "program": "dft", "known_error": "Our tests hardly cover such a crystal, and so don't give its error. r²SCAN has no unique form for spins that can tilt. On 60 random magnets with small cells, in the DFT code but with older PAW data and coarser k-meshes, the spin–orbit part in its multicollinear form, which we trust less, differed from the projected form's by a median of 21%, and had the other sign for 6. In the projected form, second variation came within 10% of self-consistent runs for 56 of the 58 of those that had both."}, "notes": ["These values belong to the calculated collinear order, which may well not be the real one, and another order would have others.", "The anisotropy field is 2K/M, the magnetic hardness is √(K/μ₀M²), and the bound on the energy product is for a coercivity as large as that field.", "None of the insulators with first-row d³ or high-spin d⁵ ions that we set against measurement had a measured anisotropy over 0.3 meV per magnetic atom. Where the calculated one was larger, PBE and r²SCAN have differed by as much as a factor of two or three.", "The anisotropy is for 0 K, and includes the dipolar energy. We haven't tested the orbital moments against measurements.", "The remaining notes are on the crystal's structure and ground state.", "In our tests on five chlorides and bromides, the gap in r²SCAN with a U was up to 1.5 eV too narrow. We have tested no fluoride, whose gap may be several eV too narrow.", "r²SCAN+U+rVV10 can choose the wrong magnetic order, or give one to a crystal that really has none."], "caution": "Some of these results are doubtful; see the notes after them.", "structure": {"cell": {"a": 4.595, "b": 5.529, "c": 6.039, "alpha": 110.47, "beta": 93.13, "gamma": 89.45}, "sites": [["In", "1a", 0, 0, 0], ["Cr", "1a", 0.572, 0.3093, 0.7004], ["Sb", "1a", 0.4927, 0.6747, 0.3376], ["F", "1a", 0.3752, 0.3063, 0.2938], ["F", "1a", 0.3557, 0.5721, 0.9405], ["F", "1a", 0.3783, 0.04, 0.7728], ["F", "1a", 0.7405, 0.5886, 0.6018], ["F", "1a", 0.795, 0.0264, 0.4836], ["F", "1a", 0.8381, 0.5346, 0.1654]], "relaxed_in": "r²SCAN+U+rVV10 (U = 1 eV on Cr)", "starting_structure": "a calculated one from the Alexandria database"}, "values": {"anisotropy_constant_MJ_per_m3": 0.45, "anisotropy_energy_meV_per_magnetic_atom": 0.4, "easy_axis": "[1 0.11 0.72]", "direction_is_clear_of_the_known_error": null, "anisotropy_field_T": 3.5, "magnetic_hardness_parameter": 2.31, "bound_on_the_energy_product_kJ_per_m3": 21, "spin_magnetisation_T": 0.32, "orbital_moments_μB": {"spins along [1 0.11 0.72]": {"Cr": -0.032}, "spins along [−0.04 1 0.24]": {"Cr": -0.01}}}, "ground_state": {"method": "r²SCAN+U+rVV10", "program": "dft", "energy_above_hull_meV_per_atom": 259, "magnetic_order": "ferromagnetic", "kind_of_order_is_decided_in_this_method": false}, "notes_on_the_results": {"notes": ["These values may be far off, even in sign, since it is an insulator whose Cr has 4 of one spin's d orbitals, and none of the other's, over 80% full.", "Spin–orbit coupling is added to the collinear state by second variation. In r²SCAN the spin moments within atomic spheres are Cr 2.98 μB. This calculation leaves out the U, so its moments and gap differ from the ground state's. Without spin–orbit coupling, and on a rough k-mesh, the gap is about 2.2 eV.", "The easiest direction comes out as [1 0.11 0.72]. Spins along [−0.04 1 0.24] cost 0.40 meV per magnetic atom more, and along [1 −0.06 −0.87], the hardest, 0.41. The barrier between the first two is K = 0.45 MJ/m³.", "In meV per magnetic atom, the energy along [−0.04 1 0.24] less that along [1 0.11 0.72] is made of +0.40 from spin–orbit coupling in second variation and +0.00 from the dipolar fields between the atoms (without a sample's shape). Half the change in each element's spin–orbit energy is In +0.00, Cr +0.41, Sb +0.00, F −0.01. That splits what two elements cause together equally between them, and would add up to the first part if second order were exact.", "Orbital moments are means over a site's atoms, projected on orthogonalised (Löwdin) atomic orbitals, in second variation, and positive where parallel to the atom's spin.", "The dipolar part is summed over the spin density of the run without spin–orbit coupling. It leaves out each atom's field on itself, taking an atom to be all the points that lie nearest to it. With touching spheres as the atoms, it would be +0.04 meV per magnetic atom, in place of +0.00.", "In its projected form, r²SCAN sees the spin density only along the direction that is being tested, so a tilt of the spins away from that direction has no exchange field.", "The finest k-mesh has 480 points, with a smearing of 0.05 eV. The directions are compared by their free energies at that smearing. The PAW data and the cutoff, of 627 eV, are the defaults of the DFT code.", "The remaining notes are on the crystal's structure and ground state.", "The crystal's relaxation moved far from the starting structure.", "The magnetic order is undecided, since the lowest states are too close to rank with confidence.", "The gap depends on the order: in r²SCAN+U+rVV10 and on the same k-points, another state, with opposed spins and no net moment, has a gap that is 0.28 eV wider."]}, "run_times": {"this_property": ["r²SCAN single point (9 atoms, 60 k-points, spin-polarised): 28 s on 4 vCPUs (Intel Xeon).", "NumPy and SciPy, dipolar sum over the spin density: 6 s on 4 vCPUs (Intel Xeon).", "r²SCAN single point with force-theorem magnetic anisotropy, continued from the converged state (9 atoms, 60 k-points, 480-point k-mesh for the non-self-consistent bands, spin-polarised): 3.1 min on 4 vCPUs (Intel Xeon).", "Together these used 15 vCPU-minutes."]}}